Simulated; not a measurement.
{"formula": "Mg7Sn2Bi2", "space_group": "Cmmm", "property": "effective masses", "method": {"name": "r²SCAN without spin–orbit coupling or phonons, as the bare bands' conductivity masses, averaged over each edge's carriers at 300 K", "program": "The DFT code and BoltzTraP2 26.3.1", "known_error": "Our tests don't cover masses that fail their checks, or that are from a gap under 0.1 eV."}, "notes": ["Carrier masses, by BoltzTraP2 on the DFT code's bands in r²SCAN without spin–orbit coupling, whose gap is 0.09 eV. They are averaged over the carriers in all of a band edge's valleys at 300 K, with one relaxation time. Below, k is in the reciprocal axes of the conventional cell. The figures in these notes are only a guide, and aren't given as values.", "The remaining notes are on the crystal's structure and ground state.", "Without spin–orbit coupling, the gap in r²SCAN of a compound of Pb, Bi or Po can be far wider than the real one, as it is in PbTe and Bi₂Te₃."], "caution": "Some of these results are doubtful; see the notes after them.", "structure": {"cell": {"a": 9.383, "b": 9.742, "c": 6.851}, "sites": [["Mg", "2a", 0, 0, 0], ["Mg", "4l", 0, 0.5, 0.2725], ["Mg", "8m", 0.25, 0.25, 0.2442], ["Sn", "4i", 0, 0.2777, 0], ["Bi", "4h", 0.2241, 0, 0.5]], "relaxed_in": "r²SCAN", "starting_structure": "a calculated one from the Alexandria database"}, "values": {"electron_mass_mₑ": null, "hole_mass_mₑ": null}, "ground_state": {"method": "r²SCAN", "program": "dft", "energy_above_hull_meV_per_atom": 63, "magnetic_order": "none"}, "notes_on_the_results": {"notes": ["Electrons, whose edge lies at a point near k = (0.09, 0, 0): 0.24 mₑ along c, 0.34 along b and 0.38 along a, with a harmonic mean of 0.31. Their density-of-states mass, with all bands and valleys, is 0.37 mₑ. At the edge's own wavevector, the next band lies 0.22 eV higher. Among the states within 0.1 eV of the edge, that vertical distance falls to about 0.12 eV.", "Holes, whose edge lies at a point near k = (0, 0.19, 0): 0.12 mₑ along a, 0.52 along c and 3.34 along b, with a harmonic mean of 0.29. Their density-of-states mass, with all bands and valleys, is 0.75 mₑ. At the edge's own wavevector, the next band lies 0.38 eV lower. Among the states within 0.1 eV of the edge, that vertical distance falls to about 0.17 eV.", "With a gap under 0.1 eV the masses are unsure, since a slight error in the levels could close it, or change a light mass greatly."]}, "run_times": {"this_property": ["r²SCAN single point with band energies, 2 runs (11 atoms, 96 k-points): 12 s (bands at 1 k-point) and 16 s (bands at 39 k-points) on 4 vCPUs (AMD EPYC).", "r²SCAN single point with band energies, 5 runs (11 atoms, 96 k-points): from 14 s (bands at 246 k-points) to 17 s (bands at 320 k-points) on 16 vCPUs (AMD EPYC), summing to 74 s.", "BoltzTraP2, band interpolation and Boltzmann transport (11 atoms, 6 bands, 692 irreducible k-points): 17 s on 4 vCPUs (AMD EPYC).", "Together these used 23 vCPU-minutes."]}}